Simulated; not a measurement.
{"formula": "DyFeO3", "space_group": "Pnma", "property": "the electronic and static permittivities, Born charges and optical vibrations at Γ", "method": {"name": "the dielectric response, starting from the crystal as relaxed in r²SCAN", "program": "our DFT code", "run_in": "r²SCAN, with HSE06's ε∞", "as_run": ["Our DFT code calculated the vibrations at Γ and the Born charges in r²SCAN, from the forces and the Berry phases with atoms moved, for the relaxed crystal, in its magnetic order. Perturbation theory here doesn't take that functional with spin, so the electronic permittivity is HSE06's, on the same structure. In our tests HSE06's electronic permittivity was 5% below the measured one in MnO, and 7 to 25% below PBEsol+U's in four oxides."], "by_quantity": ["birefringence: HSE06, on the structure from r²SCAN, of the electrons alone, at long wavelengths; in size", "electronic permittivity: HSE06, on the structure from r²SCAN", "refractive index: HSE06, on the structure from r²SCAN, of the electrons alone, at long wavelengths"], "in_general": "Perturbation theory gives the electronic permittivity and, except in most magnets, the Born charges. Where it can't take the ground state's functional, another stands in. Harmonic vibrations give the ions' part. Against measurements, r²SCAN's electronic permittivity was typically 5% off (HSE06's 2%), at worst 31% high or 66% low, and the top frequency 3%. Across 120 crystals, r²SCAN's static permittivity was typically 4% off below 20, and 21% above. Our DFT code gives the electrons' response and force constants. A repeat uses VASP. Our own scripts take slopes where runs give only forces or Berry phases, impose symmetry and sum rules, find the modes, and apply Gonze and Lee's formulas.", "caveats": ["Our PAW files hold the 4f electrons of Dy in the core, as those of a trivalent ion, so its 4f moments and levels are left out unless a method treats that shell by name."]}, "notes": ["Our DFT code calculated the vibrations at Γ and the Born charges in r²SCAN, from the forces and the Berry phases with atoms moved, for the relaxed crystal, in its magnetic order. Perturbation theory here doesn't take that functional with spin, so the electronic permittivity is HSE06's, on the same structure. In our tests HSE06's electronic permittivity was 5% below the measured one in MnO, and 7 to 25% below PBEsol+U's in four oxides."], "values": {"electronic_permittivity": "4.99 (in HSE06, on the structure from r²SCAN)", "static_permittivity": 28.1, "refractive_index": "2.233 (in HSE06, on the structure from r²SCAN)", "birefringence": "0.051 (in HSE06, on the structure from r²SCAN)", "lowest_optical_vibration_at_Γ_in_cm⁻¹": "78 (in r²SCAN)", "highest_vibration_at_Γ_without_the_longitudinal_shift_in_cm⁻¹": "630 (in r²SCAN)", "highest_vibration_at_Γ_with_the_longitudinal_shift_in_cm⁻¹": 682}, "structure": {"cell": {"a": 5.6, "b": 7.587, "c": 5.256}, "sites": [["Dy", "4c", 0.0711, 0.25, 0.4801], ["Fe", "4a", 0, 0, 0], ["O", "4c", 0.461, 0.25, 0.612], ["O", "8d", 0.1952, 0.5574, 0.6926]], "relaxed_in": "r²SCAN", "starting_structure": "a measured one from the Crystallography Open Database"}, "notes_on_the_results": {"notes": ["Electronic permittivity ε∞, with the ions held: 5.10 along a, 4.88 along b and 4.98 along c, with a mean of 4.99. Well below the gap and above the vibrations, the mean gives a refractive index of 2.233, and the birefringence is 0.051.", "Born charges in e, as means over directions: Dy +3.87, Fe +4.31, O1 −2.74 (principal values −3.42, −2.81 and −1.99), O2 −2.72 (principal values −3.56, −2.41 and −2.19).", "Static permittivity, with the ions free and the cell held: 27.3 along a, 28.5 along b and 28.6 along c, with a mean of 28.1. Of the 23.2 that the ions add to the mean, 3.96 comes from the vibration at 235 cm⁻¹ (kinetic energy 64% Fe and 33% O), 3.61 from that at 232 cm⁻¹ (59% O and 36% Fe) and 3.21 from that at 304 cm⁻¹ (54% Fe and 44% O). The lowest vibration that adds 0.1 or more is at 109 cm⁻¹ (78% Dy and 19% Fe), and adds 0.14. The polar vibrations' mean frequency, weighted by what each adds and taken over inverse squares, is 227 cm⁻¹.", "Optical vibrations at Γ, without the longitudinal shift, run from 78 to 630 cm⁻¹, and number 57. The lowest one's kinetic energy is 80% Dy and 11% O, and the highest one's 100% O. With the field that a long polar wave brings, the highest frequency in any direction is 682 cm⁻¹, and that vibration's kinetic energy is 81% O and 15% Fe.", "For comparison, the crystal was relaxed again and calculated wholly in PBEsol, with a U of 3.5 eV on Fe. Its volume there is 0.4% smaller. That gives a mean electronic permittivity of 6.42 and a static one of 26.6, with the lowest vibration at 75 cm⁻¹."]}, "run_times": {"this_calculation": ["Our DFT code, r²SCAN finite-difference Γ-point phonons with their ground state (20 atoms, 72 k-points, spin-polarised): 12 min on 16 vCPUs (Intel Xeon).", "Our DFT code, r²SCAN single point with Berry-phase polarisation, 18 runs (20 atoms, 144 k-points, spin-polarised): 68 s to 4.2 min each on 16 vCPUs, summing to 38 min.", "Our DFT code, HSE06 single point (20 atoms, 24 k-points, spin-polarised): 3.2 min on 16 vCPUs (Intel Xeon).", "Our DFT code, HSE06 DFPT permittivity and Born charges with their ground state (20 atoms, 24 k-points, spin-polarised): 8.8 min on 32 vCPUs (Intel Xeon).", "Our DFT code, PBEsol+U single point (20 atoms, 54 k-points, spin-polarised): 42 s on 4 vCPUs (Intel Xeon).", "Our DFT code, PBEsol+U single point (20 atoms, 180 k-points, spin-polarised): 10 s on 16 vCPUs (AMD EPYC).", "Our DFT code, PBEsol+U relaxation (20 atoms, 54 k-points, spin-polarised, 7 steps): 51 s on 16 vCPUs (Intel Xeon).", "Our DFT code, PBEsol+U single point with band energies, 2 runs (20 atoms, 180 k-points, spin-polarised): 13 s (bands at 5 k-points) and 36 s (bands at 102 k-points) on 16 vCPUs.", "Our DFT code, PBEsol+U DFPT Γ-point phonons, permittivity and Born charges with their ground state (20 atoms, 72 k-points, 288-point k-mesh for the field's response in a reduced basis, spin-polarised): 31 min on 16 vCPUs (Intel Xeon).", "Together these used 28 vCPU-hours."]}}